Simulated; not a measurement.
{"formula": "Y2Mo4O15", "space_group": "P2_1/c", "property": "point defect", "of": {"defect": "interstitial O"}, "method": {"name": "HSE06 supercell at one k-point, with the atoms held where r²SCAN left them after a search in PBEsol, and corrected for its size", "program": "VASP 6.6.1, with our DFT code for the band gap and the permittivities, and pydefect 0.10.1 for the correction", "known_error": "This sort of defect wasn't checked systematically, but donors' levels deeper than 0.1 eV were 0.3 eV from measured ones on average, and anion vacancies' 0.5 eV; it binds localised holes less deeply than our study in r²SCAN, by up to 2 eV in the widest gaps."}, "notes": ["Charges from +2 to −2 were calculated, in a supercell of 84 atoms whose images lie 11.0 Å apart. There, at one mean-value k-point, away from Γ, VASP relaxed 17 defect structures with PBEsol, and then, with r²SCAN, the best at each charge that the defect held. A relaxation stops, often at its first step in the second functional, once it is predicted to gain under 4 meV more in the first or 8 meV in the second, and that gain is counted. One that runs out of steps may have up to 50 meV left. The size correction (after Kumagai and Oba) uses a static permittivity of 8.0 to 9.1 by axis.", "VASP then ran HSE06 on six of the defect's structures and on the perfect cell, with the atoms held. Those are the states that were stable in r²SCAN or might become so, and the hybrid hasn't tested any other charge. The valence-band top is the perfect cell's highest level, moved by r²SCAN's step from its k-point to the true top, and the gap of 4.8 eV is HSE06's by our DFT code.", "Each charge's spin was chosen at a k-point that splits degenerate levels, and in PBEsol unless another came close there, so a higher one may be the true one. Only its likeliest places were calculated, so a lower one may have been missed. Only the nearest neighbours are listed, so longer bonds may be left out.", "The remaining notes are on the crystal's structure and ground state.", "In a wide-gap oxide of Ti, V, Nb, Ta, Mo or W, the gap in r²SCAN is typically 0 to 15% below the measured edge of absorption, by our tests."], "caution": "Some of these results are doubtful; see the notes after them.", "values": {"host_band_gap_eV": 4.8, "stable_charges": [2, 0, -1, -2], "transition_levels": [{"charges": "+2/0", "above_valence_band_eV": 1.57, "below_conduction_band_eV": 3.23}, {"charges": "0/-1", "above_valence_band_eV": 3.09, "below_conduction_band_eV": 1.7}, {"charges": "-1/-2", "above_valence_band_eV": 3.29, "below_conduction_band_eV": 1.51}]}, "structure": {"cell": {"a": 6.818, "b": 9.605, "c": 10.587, "beta": 105.27}, "sites": [["Y", "4e", 0.2892, 0.0231, 0.7246], ["Mo", "4e", 0.1196, 0.0962, 0.1551], ["Mo", "4e", 0.4195, 0.7435, 0.9893], ["O", "2a", 0, 0, 0], ["O", "4e", 0.0523, 0.0292, 0.2914], ["O", "4e", 0.1108, 0.2227, 0.6461], ["O", "4e", 0.2557, 0.6352, 0.3843], ["O", "4e", 0.2814, 0.6529, 0.0821], ["O", "4e", 0.3767, 0.0567, 0.1812], ["O", "4e", 0.3802, 0.168, 0.9006], ["O", "4e", 0.4791, 0.1266, 0.6039]], "relaxed_in": "r²SCAN", "starting_structure": "a measured one from the Crystallography Open Database"}, "ground_state": {"method": "r²SCAN", "program": "our DFT code", "energy_above_hull_meV_per_atom": 0, "magnetic_order": "none"}, "notes_on_the_results": {"notes": ["As the Fermi level rises through the gap, the defect's charge goes from +2 to 0, then −1, then −2. (+2/0) lies 1.57 eV above the valence-band top and 3.23 eV below the conduction-band bottom. It takes more than one electron at once (negative U), and there the charge +1 lies 0.23 eV higher. (0/−1) lies 3.09 eV above the valence-band top and 1.70 eV below the conduction-band bottom. (−1/−2) lies 3.29 eV above the valence-band top and 1.51 eV below the conduction-band bottom.", "Counting from the valence-band top, the study from r²SCAN's energies, in the same gap, has (+2/0) at 1.43 eV; (0/−1) unsettled at 2.69 eV; (−1/−2) at 3.34 eV. That study's energy at a charge of −1 isn't plain r²SCAN's, whose self-interaction tends to spread a carrier. The trapped hole's energy is taken from its orbital, as calculated in the same structure without that carrier.", "At a charge of −2, it has 2 Mo at 1.90 to 2.06 Å, and one O atom has moved 1.2 Å away from it. At a charge of −1, with one unpaired electron and 90% of the atoms' spin on two O, it has 2 Mo at 1.97 to 2.07 Å and 1 O at 2.09 Å, and one O atom has moved 1.0 Å away from it. At a charge of 0, it has 1 O at 1.51 Å. At a charge of +2, with two unpaired electrons and 96% of the atoms' spin on two O, it has 1 O at 1.22 Å, and one O atom has moved 1.3 Å off its site.", "At a charge of +2, HSE06 leaves a force of 1.3 eV/Å, net of any in the perfect cell, on an atom, so that state might gain up to some tenths of an eV by relaxing. With self-interaction taken out, the study in r²SCAN traps a hole 3.34 eV from the valence-band top, at a charge of −1. Methods can differ by half an eV or more on such a carrier, even on one structure.", "The charge −1 is stable by only 0.10 eV, which is within this method's error, so it may not be stable at all. In such a compound of Mo, HSE06's gap may be too wide as well as too narrow, and the levels' depths err with it."]}, "run_times": {"this_property": ["Our DFT code, r²SCAN single point (42 atoms, 20 k-points): 65 s on 4 vCPUs (Intel Xeon Platinum 8259CL).", "Our DFT code, HSE06 single point with band energies (42 atoms, 12 k-points, bands at 2 k-points): 2.4 min on 32 vCPUs (AMD EPYC).", "Our DFT code, r²SCAN single point with band energies (42 atoms, 36 k-points, bands at 4 k-points): 15 s on 16 vCPUs (AMD EPYC).", "Our DFT code, r²SCAN DFPT Γ-point phonons, permittivity and Born charges with their ground state (42 atoms, 20 k-points, further k-points of its own for the field's response): 2.8 min on 16 vCPUs (AMD EPYC).", "pydefect, finite-size charge corrections, 28 runs: 2 to 7 s each on 4 vCPUs, summing to 88 s.", "Its runs, timed or not, include those on the perfect crystal, and the semilocal search for the defect's structures."]}}